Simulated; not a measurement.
{"formula": "BaRuB", "space_group": "P4/nmm", "property": "electric field gradients and quadrupole couplings", "method": {"name": "r²SCAN+rVV10", "program": "dft", "known_error": "In our tests on 74 crystals, none a known magnet or with a U, 83 quadrupole couplings lay typically 10% from the measured ones, but small ones can be far off, and in four salts with nearly degenerate d orbitals Fe's Mössbauer splittings were mostly 1.6 to 3 times too large."}, "notes": ["The gradients are for atoms at rest. Vzz is the tensor's principal value of largest size. A coupling is the size of eQVzz/h, for the isotope's tabulated quadrupole moment Q (Stone, IAEA, INDC(NDS)-0833, 2021).", "The gradients are those of the magnetic state, whose order, uneven filling of the orbitals or slight distortion can give a site a gradient or an asymmetry that the structure's symmetry forbids. Where it makes a site's atoms differ, the largest is given. An NQR line leaves out the hyperfine field of that order, which would split it."], "caution": "Some of these results are doubtful; see the notes after them.", "values": {"sites": {"Ba": {"Vzz_1e21_V_per_m2": -14.3, "asymmetry": 0.0, "isotope": "137Ba", "quadrupole_coupling_size_MHz": 81.7, "highest_NQR_line_MHz": 40.9}, "Ru": {"Vzz_1e21_V_per_m2": 17.2, "asymmetry": 0.0, "isotope": "101Ru", "quadrupole_coupling_size_MHz": 192, "highest_NQR_line_MHz": 57.5}, "B": {"Vzz_1e21_V_per_m2": 1.6, "asymmetry": 0.0, "Vzz_axis": "along c", "isotope": "11B", "quadrupole_coupling_size_MHz": 1.58, "highest_NQR_line_MHz": 0.788}}}, "structure": {"origin_choice": 2, "cell": {"a": 4.052, "c": 9.221}, "sites": [["Ba", "2c", 0.25, 0.25, 0.2789], ["Ru", "2a", 0.75, 0.25, 0], ["B", "2c", 0.25, 0.25, 0.9353]], "relaxed_in": "r²SCAN+rVV10", "starting_structure": "a calculated one from the Alexandria database"}, "ground_state": {"method": "r²SCAN+rVV10", "program": "dft", "energy_above_hull_meV_per_atom": 0, "magnetic_order": "antiferromagnetic", "kind_of_order_is_decided_in_this_method": false}, "notes_on_the_results": {"notes": ["By Löwdin's projections, B's p orbital along the axis of Vzz holds 0.69 electrons, and the two across it 0.86 each on average. These counts move charge from anions to cations, so they compare only between sites with like neighbours, and to about 0.03 electron. In our tests an imbalance of under 0.2 electron followed the gradient poorly.", "At Ba and Ru, a coarser mesh of k-points may change the gradient by up to a quarter, or by 0.04 × 10²¹ V/m² where it is small.", "The remaining notes are on the crystal's structure and ground state.", "The magnetic order is undecided, since the lowest states are too close to rank with confidence. Each spin is spread over several atoms or lies between them. The spin density's absolute value adds up to 0.66 μB per formula unit, and the moments within atomic spheres, without their signs, to 0.11. The state that counts as parallel spins has a net moment of 0.78 μB per formula unit. DFT often gives a metal weak moments that the real one lacks, so this one's may not be real."]}, "run_times": {"this_property": ["r²SCAN+rVV10 single point with electric field gradients, 2 runs (12 atoms, spin-polarised): 2.3 min (288 k-points) and 5.3 min (676 k-points) on 4 vCPUs (Intel Xeon).", "r²SCAN+rVV10 single point with electric field gradients, 2 runs (12 atoms, spin-polarised): 90 s (288 k-points) and 2.3 min (676 k-points) on 16 vCPUs (Intel Xeon).", "r²SCAN+rVV10 single point (12 atoms, 288 k-points, spin-polarised): 4.6 min on 4 vCPUs (Intel Xeon).", "r²SCAN+rVV10 single point (12 atoms, 288 k-points, spin-polarised): 3.2 min on 16 vCPUs (Intel Xeon).", "Together these used 2.7 vCPU-hours."]}}